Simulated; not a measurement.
{"formula": "Ba2Ni2Rh", "space_group": "R-3m", "property": "Bader charges", "method": {"name": "r²SCAN+rVV10, with Bader's analysis of an all-electron density by linearised augmented plane waves (LAPW), on the structure that was relaxed by PAW", "program": "The DFT code, after a first analysis in the DFT code", "known_error": "LAPW is used since a first analysis by PAW showed a very flat density between the atoms. There a small change of the density can create, remove or multiply the electrons outside the atoms, and the DFT code warns that even a small error or strain can change an atom's charge by over 1 e. We give no figure for LAPW's own error, and these values are for one functional, one volume and one k-mesh, and for its default basis. A larger basis can still change or remove a faint maximum."}, "notes": ["A Bader charge is not an oxidation state: in a salt it's usually smaller, and in an alloy it also counts how the atoms share the space.", "Our own script averages the atoms' charges, and gives any maximum of the density on a bond between two like atoms of a non-metal or metalloid to those atoms.", "Electrons between the atoms, as in an electride, count as an atom's unless the density has a maximum there."], "caution": "The crystal's structure or ground state is in some doubt; see the notes after the results.", "values": {"mean_charges_e": {"Ba": 0.81, "Ni": -0.36, "Rh": -0.8}, "mean_basin_volumes_Å3": {"Ba": 41.9, "Ni": 15.5, "Rh": 22.7}, "electrons_outside_the_atoms_per_formula_unit": 0.1}, "structure": {"cell": {"a": 4.243, "c": 27.148}, "sites": [["Ba", "6c", 0, 0, 0.4233], ["Ni", "6c", 0, 0, 0.3218], ["Rh", "3a", 0, 0, 0]], "relaxed_in": "r²SCAN+rVV10", "starting_structure": "a calculated one from the Alexandria database"}, "ground_state": {"method": "r²SCAN+rVV10", "program": "dft", "energy_above_hull_meV_per_atom": 18, "magnetic_order": "ferromagnetic", "kind_of_order_is_decided_in_this_method": false}, "notes_on_the_results": {"notes": ["The density has maxima away from the nuclei, whose 0.10 electrons per formula unit belong to no atom.", "Those maxima are faint: on the way to a nearby nucleus the density falls by at most 0.54%. The charges of a formula unit's atoms add up to the electrons outside the atoms, and so depend on them too.", "No other run in this record confirms LAPW's figures.", "The LAPW run was spin-polarised, and its cell of 5 atoms ended with an absolute magnetisation of 0.85 μB, for the first analysis's 0.85. Its warning lost_moment compares with the moments that it began with.", "The basins leave out 2% of the cell, where the density is under 0.001 electrons per bohr³ or belongs to no atom.", "The remaining notes are on the crystal's structure and ground state.", "The magnetic order is undecided, since no order with opposed spins was tried. DFT often gives a metal weak moments that the real one lacks, so this one's may not be real."]}, "run_times": {"this_property": ["r²SCAN+rVV10 single point with Bader charges, 2 runs (5 atoms, 722 k-points, spin-polarised): 36 s to 2.1 min each on 16 vCPUs (AMD EPYC).", "r²SCAN+rVV10 all-electron LAPW single point with Bader charges (5 atoms, 722 k-points, spin-polarised): 4.0 min on 4 vCPUs (Intel Xeon).", "Together these used 59 vCPU-minutes."]}}